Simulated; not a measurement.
{"material": "amorphous HfO₂ on monolayer WSe₂", "family": "amorphous insulators on monolayer channels", "design": {"channel": "WSe2", "host": "Hf", "guest": "Hf", "share": 0.4, "nitrogen": 0}, "what": "one periodic stack of amorphous HfO₂ and monolayer WSe₂, with two interfaces", "formula": "Hf39W12H8O82Se24", "method": "A stack is periodic, with one perfect trigonal prismatic sheet of 12 formula units between the two faces of a film of the insulator. The film was melted and quenched alone by the learned potential PET-MAD, with every mass set to 25 u, and four hydrogens on each face, which extra anions balance (two H₂O in an oxide). Restraints kept it within 21 Å, the anions apart, and each hydrogen on an anion near its face. That potential, with D3's dispersion, laid the sheet on the film and set the stack's height. Then r²SCAN+rVV10 relaxed its atoms for up to about eight steps at Γ, and r²SCAN at one other k-point lined up the sheet and the film's middle by the potentials at their atoms. The insulator's edges are medians over 6 cells of the glass alone, which PET-MAD quenched and r²SCAN relaxed. They are from PBE0 with 1/ε∞ of exact exchange, in one snapshot of PET-MAD's zero-point and 300 K vibrations. The sheet is cut from the 2H crystal, as r²SCAN+rVV10 relaxes that. Its edges are the free sheet's in HSE06, each moved as spin–orbit coupling moves r²SCAN's. The code is our DFT code, but for the crystal, the spin–orbit shifts and the glass's ε∞, which are VASP's.", "check_against_measurements": {"summary": "This method failed its check, against 20 barriers for holes by photoemission on MoS₂ and WS₂ of one or more layers. A change of insulator was 1.31 eV off (root mean square), where 0.5 was allowed and predicting no change gives 1.28. The values were 1.0 eV off, and the worst, one each of TiO₂ and ZnO, 2.5 eV. Three changes of channel on silica were 0.95 eV off, against 0.57. Six conduction edges by internal photoemission were from 0.4 eV too low to 1.4 eV too high. These figures are from before hydrogen was tethered to the anions in the melt. The channel's gap, which the barrier for electrons subtracts, is unchecked, as are the density, the permittivity and the bonds.", "properties": {}}, "caveats": ["The barriers rest on the dipoles of the film's faces, which the potential and the assumed amount of hydrogen set, and the standard errors leave that out. The potential feels no long-range field, and nothing keeps a film unpolarised. So a stack's barriers are for the film's middle, between faces whose own can differ by 2 eV. An insulator that is grown on a sheet may meet it quite differently, and its screening of the sheet's gap isn't included.", "A stack has a gap if r²SCAN gives it over 0.3 eV at its one k-point. The others are averaged in, and the mean is unsound if they are the majority.", "By our own rule, a cell is partly crystallised if its cations' strongest Bragg peak is over half a perfect crystal's. Glassy ones have 0.15 to 0.4 of it, and some lie between.", "The hybrid's gaps of these glasses can miss those of real films by about 2 eV either way. Silica's is 9.9 eV against a measured 8.9 (Afanas'ev and Stesmans, 2000).", "The quick quench leaves defects in some films, such as molecules of water, or silicon with under four anions."], "this_stack": {"electron_barrier_ev": 1.703, "hole_barrier_ev": 2.766, "r2scan_gap_at_one_k_point_ev": 2.302}, "mean_of_all_stacks": {"electron_barrier_ev": 1.555, "hole_barrier_ev": 2.914, "percent_with_a_gap": 100.0}, "partly_crystallised": false, "strongest_bragg_peak_of_the_cations": 0.39, "closest_pair_across_without_hydrogen": {"atoms": "Se–O", "angstrom": 3.04}, "hydrogens_on_no_anion": 0, "quench_ps": 14.1, "structure_from_learned_potential": {"lattice_angstrom": [[11.424, 0.0, 0.0], [-5.712, 9.894, 0.0], [0.0, 0.0, 24.217]], "sites_fractional": [["W", 0.19, 0.6688, 0.0716], ["Se", 0.8571, 0.3354, 0.0026], ["Se", 0.8579, 0.3361, 0.1401], ["W", 0.3574, 0.0008, 0.0717], ["Se", 0.0239, 0.6689, 0.0029], ["Se", 0.0228, 0.6674, 0.1405], ["W", 0.1904, 0.1686, 0.071], ["Se", 0.8579, 0.8359, 0.0029], ["Se", 0.8563, 0.8347, 0.1403], ["W", 0.3573, 0.5026, 0.0707], ["Se", 0.0235, 0.1682, 0.0025], ["Se", 0.0246, 0.1692, 0.1398], ["W", 0.5242, 0.8356, 0.0718], ["Se", 0.1899, 0.5023, 0.0025], ["Se", 0.1908, 0.5018, 0.1395], ["W", 0.5253, 0.3359, 0.0698], ["Se", 0.1909, 0.0006, 0.004], ["Se", 0.1911, 0.003, 0.1402], ["W", 0.6906, 0.6687, 0.0711], ["Se", 0.3568, 0.335, 0.0018], ["Se", 0.3592, 0.3361, 0.1376], ["W", 0.8573, 0.0022, 0.0718], ["Se", 0.5243, 0.6693, 0.0027], ["Se", 0.5236, 0.6679, 0.14], ["W", 0.6917, 0.1691, 0.0717], ["Se", 0.3575, 0.8347, 0.003], ["Se", 0.3569, 0.8346, 0.1406], ["W", 0.857, 0.5021, 0.0713], ["Se", 0.5243, 0.1669, 0.0025], ["Se", 0.5244, 0.1691, 0.139], ["W", 0.0233, 0.8345, 0.072], ["Se", 0.6921, 0.5033, 0.0017], ["Se", 0.6895, 0.5015, 0.1392], ["W", 0.0235, 0.3352, 0.0712], ["Se", 0.6914, 0.0029, 0.0038], ["Se", 0.6908, 0.0022, 0.1407], ["O", 0.6003, 0.3933, 0.6546], ["O", 0.5018, 0.0769, 0.701], ["O", 0.2348, 0.312, 0.5875], ["Hf", 0.1456, 0.6996, 0.6314], ["O", 0.9434, 0.3614, 0.7634], ["O", 0.5061, 0.1781, 0.4234], ["O", 0.183, 0.8942, 0.6189], ["O", 0.9608, 0.0878, 0.5194], ["Hf", 0.8921, 0.5128, 0.441], ["O", 0.1309, 0.0926, 0.4395], ["O", 0.7435, 0.5192, 0.4789], ["O", 0.0174, 0.8208, 0.7849], ["Hf", 0.8038, 0.0505, 0.5844], ["O", 0.0362, 0.4224, 0.2804], ["O", 0.4421, 0.3818, 0.7886], ["Hf", 0.2824, 0.393, 0.7555], ["Hf", 0.0138, 0.6416, 0.7813], ["O", 0.2927, 0.0438, 0.7759], ["O", 0.2622, 0.8586, 0.3926], ["O", 0.8663, 0.7969, 0.523], ["O", 0.706, 0.7525, 0.8067], ["Hf", 0.6216, 0.3545, 0.3164], ["Hf", 0.5769, 0.1059, 0.4831], ["Hf", 0.4319, 0.4104, 0.6238], ["O", 0.0483, 0.7121, 0.2923], ["O", 0.6134, 0.0206, 0.4112], ["Hf", 0.3504, 0.2228, 0.4179], ["Hf", 0.2841, 0.2251, 0.2911], ["O", 0.3303, 0.3768, 0.4527], ["O", 0.4518, 0.3518, 0.3517], ["Hf", 0.1744, 0.2172, 0.5138], ["O", 0.2462, 0.802, 0.7033], ["O", 0.8459, 0.322, 0.4826], ["O", 0.4631, 0.7823, 0.681], ["Hf", 0.9928, 0.8865, 0.4576], ["O", 0.063, 0.5759, 0.4964], ["O", 0.7599, 0.6011, 0.7376], ["Hf", 0.9908, 0.0576, 0.3519], ["Hf", 0.111, 0.1601, 0.6468], ["O", 0.7159, 0.8585, 0.7041], ["Hf", 0.8604, 0.8204, 0.741], ["O", 0.8142, 0.9713, 0.3146], ["O", 0.5975, 0.1757, 0.3162], ["O", 0.1382, 0.0615, 0.5748], ["O", 0.7682, 0.4457, 0.2615], ["Hf", 0.6731, 0.8948, 0.3714], ["O", 0.9224, 0.7793, 0.6713], ["O", 0.2853, 0.7472, 0.5711], ["Hf", 0.2079, 0.7686, 0.4684], ["O", 0.4103, 0.5894, 0.7867], ["O", 0.2896, 0.5427, 0.3629], ["O", 0.1888, 0.6765, 0.8053], ["O", 0.0088, 0.72, 0.436], ["O", 0.9374, 0.2517, 0.5973], ["O", 0.2866, 0.3031, 0.6869], ["Hf", 0.5987, 0.2173, 0.6386], ["O", 0.8478, 0.9685, 0.4235], ["Hf", 0.5767, 0.5627, 0.7718], ["O", 0.5452, 0.6561, 0.4945], ["Hf", 0.2903, 0.0013, 0.6974], ["Hf", 0.8064, 0.5573, 0.6591], ["O", 0.4704, 0.2896, 0.2517], ["Hf", 0.3149, 0.0391, 0.5573], ["O", 0.0171, 0.4939, 0.3814], ["O", 0.5021, 0.8717, 0.3263], ["O", 0.2309, 0.3297, 0.2434], ["O", 0.8795, 0.5351, 0.8369], ["O", 0.9923, 0.581, 0.6994], ["Hf", 0.4392, 0.7248, 0.544], ["O", 0.9607, 0.6541, 0.5972], ["O", 0.0069, 0.2201, 0.6988], ["Hf", 0.5939, 0.7247, 0.6478], ["O", 0.5099, 0.8632, 0.7838], ["O", 0.33, 0.9463, 0.2835], ["O", 0.7212, 0.0642, 0.5108], ["Hf", 0.6679, 0.5982, 0.5274], ["Hf", 0.4596, 0.0225, 0.3571], ["O", 0.1395, 0.2378, 0.7991], ["Hf", 0.9853, 0.3865, 0.68], ["O", 0.9164, 0.9862, 0.6231], ["O", 0.7397, 0.0724, 0.7679], ["Hf", 0.9375, 0.5183, 0.3048], ["O", 0.113, 0.0296, 0.8787], ["O", 0.3408, 0.6827, 0.4678], ["O", 0.5794, 0.7016, 0.3836], ["O", 0.3803, 0.1468, 0.6319], ["O", 0.5487, 0.1591, 0.5597], ["Hf", 0.4119, 0.5735, 0.4245], ["O", 0.7843, 0.4645, 0.3676], ["O", 0.2035, 0.5053, 0.718], ["Hf", 0.0089, 0.4079, 0.5399], ["Hf", 0.8889, 0.1575, 0.4599], ["O", 0.8471, 0.0994, 0.8605], ["O", 0.3965, 0.9479, 0.4989], ["Hf", 0.9403, 0.1919, 0.7817], ["O", 0.0812, 0.3269, 0.4881], ["O", 0.9502, 0.212, 0.3819], ["O", 0.1749, 0.2495, 0.35], ["O", 0.4292, 0.5887, 0.5978], ["O", 0.5866, 0.8601, 0.8952], ["O", 0.5072, 0.5504, 0.6941], ["O", 0.0943, 0.5045, 0.6129], ["O", 0.6202, 0.8508, 0.5818], ["O", 0.1138, 0.0362, 0.2879], ["O", 0.693, 0.0875, 0.6415], ["O", 0.9299, 0.9983, 0.7792], ["O", 0.5203, 0.424, 0.5532], ["Hf", 0.1475, 0.8882, 0.3283], ["O", 0.1281, 0.037, 0.7005], ["Hf", 0.3289, 0.6965, 0.7518], ["O", 0.3352, 0.1771, 0.5031], ["Hf", 0.9849, 0.8552, 0.5936], ["O", 0.995, 0.8866, 0.3728], ["Hf", 0.1064, 0.3945, 0.3498], ["Hf", 0.6001, 0.971, 0.7096], ["O", 0.7101, 0.6475, 0.6111], ["O", 0.3101, 0.0905, 0.3529], ["O", 0.1436, 0.8883, 0.5097], ["O", 0.8049, 0.3693, 0.6514], ["Hf", 0.6826, 0.9117, 0.8255], ["Hf", 0.1283, 0.0401, 0.7996], ["H", 0.4901, 0.2521, 0.2196], ["H", 0.4304, 0.7795, 0.3212], ["H", 0.1618, 0.3542, 0.2398], ["H", 0.3418, 0.8891, 0.2577], ["H", 0.4901, 0.8175, 0.8985], ["H", 0.85, 0.4413, 0.8428], ["H", 0.147, 0.0099, 0.9116], ["H", 0.8996, 0.0962, 0.8912]]}, "structure_after_r2scan": {"lattice_angstrom": [[11.424, 0.0, 0.0], [-5.712, 9.894, 0.0], [0.0, 0.0, 24.217]], "sites_fractional": [["W", 0.1577, 0.6353, 0.077], ["Se", 0.8249, 0.3016, 0.0079], ["Se", 0.826, 0.3029, 0.1467], ["W", 0.3252, 0.968, 0.0772], ["Se", 0.9914, 0.635, 0.0078], ["Se", 0.9906, 0.6339, 0.1465], ["W", 0.1574, 0.1345, 0.0765], ["Se", 0.8255, 0.8024, 0.008], ["Se", 0.8244, 0.8007, 0.1464], ["W", 0.3251, 0.4687, 0.0762], ["Se", 0.9906, 0.1343, 0.0079], ["Se", 0.9921, 0.1354, 0.1463], ["W", 0.4924, 0.8021, 0.0773], ["Se", 0.1577, 0.4686, 0.0078], ["Se", 0.1584, 0.4686, 0.1451], ["W", 0.4915, 0.3019, 0.0763], ["Se", 0.1582, 0.9669, 0.0087], ["Se", 0.1581, 0.9683, 0.146], ["W", 0.6582, 0.6354, 0.0765], ["Se", 0.3245, 0.3014, 0.0072], ["Se", 0.3234, 0.3009, 0.1448], ["W", 0.8254, 0.9683, 0.0776], ["Se", 0.4919, 0.636, 0.0076], ["Se", 0.4915, 0.6343, 0.1459], ["W", 0.6602, 0.1361, 0.0776], ["Se", 0.3255, 0.8018, 0.0083], ["Se", 0.3248, 0.8012, 0.1462], ["W", 0.8252, 0.4683, 0.0769], ["Se", 0.4925, 0.1345, 0.0082], ["Se", 0.4923, 0.1349, 0.1454], ["W", 0.9908, 0.8005, 0.0773], ["Se", 0.6585, 0.4686, 0.0075], ["Se", 0.6583, 0.4691, 0.1451], ["W", 0.9909, 0.3012, 0.077], ["Se", 0.6599, 0.9699, 0.0092], ["Se", 0.659, 0.9686, 0.1469], ["O", 0.6138, 0.4019, 0.6549], ["O", 0.5117, 0.0845, 0.6972], ["O", 0.2461, 0.3197, 0.5866], ["Hf", 0.1575, 0.7095, 0.629], ["O", 0.9477, 0.3666, 0.7607], ["O", 0.512, 0.187, 0.4215], ["O", 0.1985, 0.9058, 0.6167], ["O", 0.9674, 0.0956, 0.5167], ["Hf", 0.9061, 0.5212, 0.4378], ["O", 0.1386, 0.0962, 0.4414], ["O", 0.7616, 0.5321, 0.4787], ["O", 0.0286, 0.8333, 0.7823], ["Hf", 0.8141, 0.0576, 0.5811], ["O", 0.0344, 0.4365, 0.274], ["O", 0.4517, 0.3926, 0.787], ["Hf", 0.2919, 0.4028, 0.754], ["Hf", 0.0245, 0.6549, 0.7784], ["O", 0.304, 0.0562, 0.7731], ["O", 0.2721, 0.8726, 0.3917], ["O", 0.8756, 0.8062, 0.5218], ["O", 0.7152, 0.766, 0.8036], ["Hf", 0.629, 0.3673, 0.3168], ["Hf", 0.5869, 0.1176, 0.4807], ["Hf", 0.4425, 0.4124, 0.6235], ["O", 0.0587, 0.7247, 0.2907], ["O", 0.6232, 0.0318, 0.4093], ["Hf", 0.3531, 0.2319, 0.4169], ["Hf", 0.2915, 0.2352, 0.2933], ["O", 0.3345, 0.385, 0.4536], ["O", 0.4595, 0.3661, 0.3524], ["Hf", 0.1817, 0.227, 0.5131], ["O", 0.2547, 0.8119, 0.7019], ["O", 0.8521, 0.3308, 0.4805], ["O", 0.4712, 0.7895, 0.6782], ["Hf", 0.0034, 0.8931, 0.4567], ["O", 0.0762, 0.583, 0.4943], ["O", 0.7713, 0.6135, 0.7351], ["Hf", 0.9964, 0.0624, 0.3501], ["Hf", 0.1187, 0.1694, 0.645], ["O", 0.7248, 0.8663, 0.7001], ["Hf", 0.8718, 0.8332, 0.7379], ["O", 0.8201, 0.9758, 0.3128], ["O", 0.6057, 0.1883, 0.3142], ["O", 0.1469, 0.0705, 0.5732], ["O", 0.7708, 0.4611, 0.2613], ["Hf", 0.6795, 0.9027, 0.3696], ["O", 0.9355, 0.7887, 0.6691], ["O", 0.2936, 0.7536, 0.567], ["Hf", 0.2194, 0.7779, 0.4677], ["O", 0.4218, 0.6008, 0.7832], ["O", 0.2924, 0.5483, 0.3615], ["O", 0.1964, 0.6836, 0.803], ["O", 0.0227, 0.7283, 0.4341], ["O", 0.9526, 0.2574, 0.5963], ["O", 0.2945, 0.3102, 0.6864], ["Hf", 0.6113, 0.2268, 0.6361], ["O", 0.8546, 0.9785, 0.4211], ["Hf", 0.5871, 0.5729, 0.77], ["O", 0.5518, 0.6581, 0.492], ["Hf", 0.3019, 0.0131, 0.695], ["Hf", 0.818, 0.5674, 0.6571], ["O", 0.4742, 0.3011, 0.2526], ["Hf", 0.3262, 0.0513, 0.5551], ["O", 0.0241, 0.4967, 0.3766], ["O", 0.5096, 0.882, 0.3252], ["O", 0.2114, 0.3521, 0.2661], ["O", 0.8905, 0.5499, 0.8343], ["O", 0.0018, 0.5895, 0.6976], ["Hf", 0.4485, 0.7292, 0.5414], ["O", 0.9738, 0.6642, 0.5949], ["O", 0.0167, 0.2284, 0.698], ["Hf", 0.6015, 0.7302, 0.6452], ["O", 0.5164, 0.8743, 0.7808], ["O", 0.3387, 0.9563, 0.2819], ["O", 0.7321, 0.0766, 0.5085], ["Hf", 0.6782, 0.6053, 0.5258], ["Hf", 0.4694, 0.035, 0.3553], ["O", 0.1496, 0.2492, 0.7983], ["Hf", 0.9967, 0.3949, 0.6784], ["O", 0.9255, 0.9935, 0.621], ["O", 0.7487, 0.0768, 0.7656], ["Hf", 0.9436, 0.5302, 0.3029], ["O", 0.1257, 0.0382, 0.8768], ["O", 0.3531, 0.6939, 0.4646], ["O", 0.5858, 0.7098, 0.3817], ["O", 0.3922, 0.1641, 0.6297], ["O", 0.5575, 0.1673, 0.558], ["Hf", 0.4171, 0.5794, 0.4217], ["O", 0.7906, 0.4734, 0.3675], ["O", 0.2121, 0.5148, 0.7159], ["Hf", 0.0114, 0.4159, 0.5395], ["Hf", 0.8989, 0.1692, 0.4568], ["O", 0.8522, 0.1041, 0.8588], ["O", 0.4058, 0.9596, 0.4971], ["Hf", 0.9487, 0.1997, 0.7806], ["O", 0.086, 0.3356, 0.4887], ["O", 0.9636, 0.2223, 0.378], ["O", 0.1911, 0.251, 0.3574], ["O", 0.4387, 0.5936, 0.5954], ["O", 0.5853, 0.8556, 0.8931], ["O", 0.5178, 0.5573, 0.6919], ["O", 0.1046, 0.514, 0.6113], ["O", 0.629, 0.8568, 0.5787], ["O", 0.1229, 0.0486, 0.2867], ["O", 0.7045, 0.0963, 0.6389], ["O", 0.9443, 0.0115, 0.7749], ["O", 0.5346, 0.4311, 0.5531], ["Hf", 0.1576, 0.8976, 0.3272], ["O", 0.1372, 0.0449, 0.6973], ["Hf", 0.3381, 0.7068, 0.7498], ["O", 0.3441, 0.188, 0.5018], ["Hf", 0.9972, 0.8653, 0.5915], ["O", 0.0043, 0.8949, 0.3719], ["Hf", 0.1168, 0.3987, 0.339], ["Hf", 0.6107, 0.9788, 0.7066], ["O", 0.7211, 0.6556, 0.6096], ["O", 0.3201, 0.1028, 0.3502], ["O", 0.1523, 0.896, 0.5093], ["O", 0.819, 0.3799, 0.6448], ["Hf", 0.6848, 0.9186, 0.8251], ["Hf", 0.1395, 0.0515, 0.7976], ["H", 0.4919, 0.2555, 0.2228], ["H", 0.4378, 0.791, 0.3177], ["H", 0.1969, 0.3882, 0.2324], ["H", 0.3489, 0.8963, 0.257], ["H", 0.4994, 0.8389, 0.9066], ["H", 0.8584, 0.4566, 0.8429], ["H", 0.1534, 0.0091, 0.9089], ["H", 0.8999, 0.1048, 0.8918]]}, "definitions": "The barrier for holes is the channel's valence edge less the insulator's, and that for electrons is the insulator's conduction edge less the channel's. By our own rule, the glass's valence edge passes over one filled level for every 20 anions, which in oxides usually puts it 0.2 to 0.7 eV under the highest, and with nitrogen can put it further. Its conduction edge passes over up to as many empty levels that are spread over fewer than ten atoms.", "run_times": ["r²SCAN and HSE06 on the channel in our DFT code, 2 runs (3 to 12 atoms): 24 to 45 s each on 16 vCPUs (AMD EPYC, Intel Xeon).", "melt, quench and vibrations of the glass with PET-MAD, 6 runs (99 atoms): 858 to 1,550 s each on 4 vCPUs (AMD EPYC, Intel Xeon).", "r²SCAN relaxation of the glass in our DFT code, 6 runs (99 atoms): 121 to 575 s each on 16 vCPUs (AMD EPYC, Intel Xeon).", "levels of the glass in our DFT code, once with HSE06 and twice with dielectric-dependent PBE0, 6 runs (99 atoms): 457 to 883 s each on 16 vCPUs (AMD EPYC, Intel Xeon).", "melt and quench of the film with PET-MAD, 16 runs (129 atoms): 1,407 to 2,046 s each on 4 vCPUs (AMD EPYC, Intel Xeon).", "relaxation of the sheet on the film with PET-MAD and D3, 16 runs (165 atoms): 352 to 694 s each on 4 vCPUs (AMD EPYC, Intel Xeon).", "r²SCAN+rVV10 relaxation of the stack in our DFT code, 16 runs (165 atoms): 98 to 439 s each on 16 vCPUs (AMD EPYC, Intel Xeon)."]}